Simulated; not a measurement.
{"series": "The ions of Hf(NCMe)X4, in the gas", "what_changes": "the ligand X", "about": "These values are gathered from the members' own records, and the series may have further members that aren't given here. A pair of members is compared in the methods that have both. The methods disagree on it if two put it in opposite orders, each by more than any stated margin, and it's otherwise too close to tell if one is within that margin. Signs are counted likewise. A percentage is null where the mean size is within the margin. Agreement between methods doesn't show that they're right.", "quantities": [{"quantity": "the vertical ionisation energy, in eV", "methods_and_checks": ["Single points in PySCF, in a triple-zeta basis with diffuse functions (quadruple zeta for CCSD(T)), on ωB97X-D3(BJ) structures, with a shared spin–orbit shift and, unless the value is vertical, zero-point energy. A member may never have been made. The check that follows covers only the members that are marked as within it. On 24 measured vertical ionisation energies of transition metals' compounds (d⁰ and d¹⁰ halides and oxides, metallocenes and two carbonyls), ωB97M-V is off by a mean of 0.22 eV (2.3%), which passes the limit of 5% that was set beforehand, as do its trends."], "members": [{"member": "HfF4(NCMe) (X = F)", "note": "ωB97M-V is 0.42 eV from CCSD(T) for this value, so the main value is unsure. In B2GP-PLYP-D3(BJ), HfF4(NCMe)⁺ at the neutral's structure slid away from the electronic state that it started in.", "ωB97M-V": 13.33, "PBE0-D3(BJ)": 12.63, "r²SCAN-D4": 11.98, "B2GP-PLYP-D3(BJ)": 13.79, "CCSD(T)": 13.75}, {"member": "HfCl4(NCMe) (X = Cl)", "ωB97M-V": 10.77, "PBE0-D3(BJ)": 10.31, "r²SCAN-D4": 10.0, "B2GP-PLYP-D3(BJ)": 10.74, "CCSD(T)": 10.86}, {"member": "Hf(OMe)4(NCMe) (X = OMe, methoxo)", "ωB97M-V": 9.03, "PBE0-D3(BJ)": 8.4, "r²SCAN-D4": 7.92, "B2GP-PLYP-D3(BJ)": 8.93}], "agreement": {"margin": 0.05, "all methods": {"on_each_member's_sign": {"agree": 3, "disagree": 0}, "on_each_pair's_order": {"agree": 3, "disagree": 0}}, "PBE0-D3(BJ) against ωB97M-V": {"on_each_member's_sign": {"agree": 3, "disagree": 0}, "on_each_pair's_order": {"agree": 3, "disagree": 0}, "mean_difference": -0.597, "mean_absolute_difference_as_percent_of_the_mean_size": 5.4, "mean_absolute_difference_in_changes_between_members_as_percent_of_their_mean_size": 5.6}, "r²SCAN-D4 against ωB97M-V": {"on_each_member's_sign": {"agree": 3, "disagree": 0}, "on_each_pair's_order": {"agree": 3, "disagree": 0}, "mean_difference": -1.08, "mean_absolute_difference_as_percent_of_the_mean_size": 9.7, "mean_absolute_difference_in_changes_between_members_as_percent_of_their_mean_size": 13.5}, "B2GP-PLYP-D3(BJ) against ωB97M-V": {"on_each_member's_sign": {"agree": 3, "disagree": 0}, "on_each_pair's_order": {"agree": 3, "disagree": 0}, "mean_difference": 0.11, "mean_absolute_difference_as_percent_of_the_mean_size": 1.8, "mean_absolute_difference_in_changes_between_members_as_percent_of_their_mean_size": 13.0}, "CCSD(T) against ωB97M-V": {"on_each_member's_sign": {"agree": 2, "disagree": 0}, "on_each_pair's_order": {"agree": 1, "disagree": 0}, "mean_difference": 0.255, "mean_absolute_difference_as_percent_of_the_mean_size": 2.1, "mean_absolute_difference_in_changes_between_members_as_percent_of_their_mean_size": 12.9}}}, {"quantity": "the adiabatic ionisation energy, in eV", "methods_and_checks": ["Single points in PySCF, in a triple-zeta basis with diffuse functions (quadruple zeta for CCSD(T)), on ωB97X-D3(BJ) structures, with a shared spin–orbit shift and, unless the value is vertical, zero-point energy. A member may never have been made. Each ion has the lowest form that any start reached. Other isomers weren't searched for, and may lie lower. The check that follows covers only the members that are marked as within it. On 23 measured adiabatic ionisation energies of transition metals' compounds (small oxides, carbonyls, Cp compounds and three monofluorides), ωB97M-V is off by a mean of 0.22 eV (2.9%), which passes the limit of 5% that was set beforehand, as do its trends."], "members": [{"member": "HfF4(NCMe) (X = F)", "note": "HfF4(NCMe)⁺ has 1 stretched or broken Hf–F bond (4.26 Å) and 1 new F–C contact at a bonding distance (1.30 Å). So this value isn't comparable with an intact ion's.", "ωB97M-V": 11.14, "PBE0-D3(BJ)": 10.78, "r²SCAN-D4": 10.8, "B2GP-PLYP-D3(BJ)": 11.33, "CCSD(T)": 11.39}, {"member": "HfCl4(NCMe) (X = Cl)", "ωB97M-V": 9.65, "PBE0-D3(BJ)": 9.44, "r²SCAN-D4": 9.4, "B2GP-PLYP-D3(BJ)": 9.64, "CCSD(T)": 9.78}, {"member": "Hf(OMe)4(NCMe) (X = OMe, methoxo)", "ωB97M-V": 7.9, "PBE0-D3(BJ)": 7.72, "r²SCAN-D4": 7.6, "B2GP-PLYP-D3(BJ)": 7.93}], "agreement": {"margin": 0.05, "all methods": {"on_each_member's_sign": {"agree": 3, "disagree": 0}, "on_each_pair's_order": {"agree": 3, "disagree": 0}}, "PBE0-D3(BJ) against ωB97M-V": {"on_each_member's_sign": {"agree": 3, "disagree": 0}, "on_each_pair's_order": {"agree": 3, "disagree": 0}, "mean_difference": -0.25, "mean_absolute_difference_as_percent_of_the_mean_size": 2.6, "mean_absolute_difference_in_changes_between_members_as_percent_of_their_mean_size": 5.6}, "r²SCAN-D4 against ωB97M-V": {"on_each_member's_sign": {"agree": 3, "disagree": 0}, "on_each_pair's_order": {"agree": 3, "disagree": 0}, "mean_difference": -0.297, "mean_absolute_difference_as_percent_of_the_mean_size": 3.1, "mean_absolute_difference_in_changes_between_members_as_percent_of_their_mean_size": 2.8}, "B2GP-PLYP-D3(BJ) against ωB97M-V": {"on_each_member's_sign": {"agree": 3, "disagree": 0}, "on_each_pair's_order": {"agree": 3, "disagree": 0}, "mean_difference": 0.07, "mean_absolute_difference_as_percent_of_the_mean_size": 0.8, "mean_absolute_difference_in_changes_between_members_as_percent_of_their_mean_size": 6.2}, "CCSD(T) against ωB97M-V": {"on_each_member's_sign": {"agree": 2, "disagree": 0}, "on_each_pair's_order": {"agree": 1, "disagree": 0}, "mean_difference": 0.19, "mean_absolute_difference_as_percent_of_the_mean_size": 1.8, "mean_absolute_difference_in_changes_between_members_as_percent_of_their_mean_size": 8.1}}}, {"quantity": "the adiabatic electron affinity, in eV", "methods_and_checks": ["Single points in PySCF, in a triple-zeta basis with diffuse functions (quadruple zeta for CCSD(T)), on ωB97X-D3(BJ) structures, with a shared spin–orbit shift and, unless the value is vertical, zero-point energy. A member may never have been made. Each ion has the lowest form that any start reached. Other isomers weren't searched for, and may lie lower. The check that follows covers only the members that are marked as within it. On 36 measured adiabatic electron affinities of transition metals' compounds (mostly oxides and carbonyls, with only two halides), ωB97M-V is off by a mean of 0.20 eV (9.8%), which passes the limit of 12% that was set beforehand, as do its trends."], "members": [{"member": "HfF4(NCMe) (X = F)", "note": "HfF4(NCMe)⁻ has 1 new Hf–C contact at a bonding distance (2.43 Å). So this value isn't comparable with an intact ion's.", "ωB97M-V": 0.73, "PBE0-D3(BJ)": 0.81, "r²SCAN-D4": 0.87, "B2GP-PLYP-D3(BJ)": 0.69, "CCSD(T)": 0.72}, {"member": "HfCl4(NCMe) (X = Cl)", "note": "HfCl4(NCMe)⁻ has 1 new Hf–C contact at a bonding distance (2.32 Å). So this value isn't comparable with an intact ion's.", "ωB97M-V": 1.29, "PBE0-D3(BJ)": 1.39, "r²SCAN-D4": 1.42, "B2GP-PLYP-D3(BJ)": 1.22, "CCSD(T)": 1.25}, {"member": "Hf(OMe)4(NCMe) (X = OMe, methoxo)", "ωB97M-V": 0.26, "PBE0-D3(BJ)": 0.39, "r²SCAN-D4": 0.51, "B2GP-PLYP-D3(BJ)": 0.2}], "agreement": {"margin": 0.05, "all methods": {"on_each_member's_sign": {"agree": 3, "disagree": 0}, "on_each_pair's_order": {"agree": 3, "disagree": 0}}, "PBE0-D3(BJ) against ωB97M-V": {"on_each_member's_sign": {"agree": 3, "disagree": 0}, "on_each_pair's_order": {"agree": 3, "disagree": 0}, "mean_difference": 0.103, "mean_absolute_difference_as_percent_of_the_mean_size": 13.6, "mean_absolute_difference_in_changes_between_members_as_percent_of_their_mean_size": 4.9}, "r²SCAN-D4 against ωB97M-V": {"on_each_member's_sign": {"agree": 3, "disagree": 0}, "on_each_pair's_order": {"agree": 3, "disagree": 0}, "mean_difference": 0.173, "mean_absolute_difference_as_percent_of_the_mean_size": 22.8, "mean_absolute_difference_in_changes_between_members_as_percent_of_their_mean_size": 11.7}, "B2GP-PLYP-D3(BJ) against ωB97M-V": {"on_each_member's_sign": {"agree": 3, "disagree": 0}, "on_each_pair's_order": {"agree": 3, "disagree": 0}, "mean_difference": -0.0567, "mean_absolute_difference_as_percent_of_the_mean_size": 7.5, "mean_absolute_difference_in_changes_between_members_as_percent_of_their_mean_size": 2.9}, "CCSD(T) against ωB97M-V": {"on_each_member's_sign": {"agree": 2, "disagree": 0}, "on_each_pair's_order": {"agree": 1, "disagree": 0}, "mean_difference": -0.025, "mean_absolute_difference_as_percent_of_the_mean_size": 2.5, "mean_absolute_difference_in_changes_between_members_as_percent_of_their_mean_size": 5.4}}}, {"quantity": "the peak of the total cross section for ionisation by electrons, in Å²", "methods_and_checks": ["The binary-encounter-Bethe (BEB) model, on PySCF's Hartree–Fock orbitals with its threshold moved to DFT's ionisation energy, or on G₀W₀'s levels from ωB97X-D3(BJ). Both have core potentials beyond Ne. On 1 measured peak cross section of a transition metal's compound, BEB on Hartree–Fock's levels is off by 0.30 Å² (2.0%), but that is too few to judge."], "members": [{"member": "HfF4(NCMe) (X = F)", "BEB on Hartree–Fock's levels": 12.4, "BEB on G₀W₀'s levels": 14.4}, {"member": "HfCl4(NCMe) (X = Cl)", "BEB on Hartree–Fock's levels": 21.8, "BEB on G₀W₀'s levels": 24.5}, {"member": "Hf(OMe)4(NCMe) (X = OMe, methoxo)", "BEB on Hartree–Fock's levels": 28.2, "BEB on G₀W₀'s levels": 32.0}], "agreement": {"BEB on G₀W₀'s levels against BEB on Hartree–Fock's levels": {"on_each_member's_sign": {"agree": 3, "disagree": 0}, "on_each_pair's_order": {"agree": 3, "disagree": 0}, "mean_difference": 2.83, "mean_absolute_difference_as_percent_of_the_mean_size": 13.6, "mean_absolute_difference_in_changes_between_members_as_percent_of_their_mean_size": 11.4}}}, {"quantity": "the mean static electronic polarisability, in Å³", "methods_and_checks": ["ωB97M-V without its VV10 term, in PySCF, with all electrons in x2c-TZVPPall and diffuse functions. The polarisability is the electronic part alone, from the dipole in small static fields. The check that follows covers only the members that are marked as within it. On 16 measured polarisabilities (of hydrides, halides, three metallocenes and OsO4), ωB97M-V is off by a mean of 0.31 Å³ (3.6%), which passes the limit of 6% that was set beforehand, as do its trends."], "members": [{"member": "HfF4(NCMe) (X = F)", "ωB97M-V": 9.65}, {"member": "HfCl4(NCMe) (X = Cl)", "ωB97M-V": 18.8}, {"member": "Hf(OMe)4(NCMe) (X = OMe, methoxo)", "ωB97M-V": 21.2}]}]}